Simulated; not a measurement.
{"formula": "CaRhSbO6", "space_group": "P-31c", "property": "magnetic ordering temperature, exchange couplings and magnons", "method": {"name": "r²SCAN linear response, with a classical Monte Carlo", "program": "The DFT code and UppASD 6.0.2"}, "notes": ["These values belong to the calculated collinear order, which may well not be the real one, and another order would have others.", "The spins are turned slightly, with all the electrons free to relax, and the energy is mapped on E = −Σ J e·e over pairs of unit vectors, so a positive J favours parallel spins.", "The model leaves out anisotropy, which can hold a collinear order against a small gain.", "The Curie–Weiss temperature is much rougher than an ordering temperature, and can have the wrong sign where couplings compete.", "A coupling's neighbours are the number of such pairs that an atom of its first site has, on average.", "The values leave out spin–orbit coupling.", "The remaining notes are on the crystal's structure and ground state.", "Without a U, r²SCAN can turn an insulating oxide or halide with moments into a metal.", "The magnetic orders were compared without spin–orbit coupling, which is strong on Rh, and can change which is lowest.", "r²SCAN can give a metal moments that are too large, or that the real one lacks, and can choose the wrong order."], "caution": "Some of these results are doubtful; see the notes after them.", "structure": {"cell": {"a": 5.205, "c": 10.005}, "sites": [["Ca", "2b", 0, 0, 0], ["Rh", "2c", "1/3", "2/3", 0.25], ["Sb", "2d", "2/3", "1/3", 0.25], ["O", "12i", 0.0052, 0.3676, 0.1429]], "relaxed_in": "r²SCAN", "starting_structure": "a calculated one from the Alexandria database"}, "values": {"curie_temperature_K": null, "mean_field_temperature_K": 289, "curie_weiss_temperature_K": 288, "model_keeps_the_order": false, "magnon_bandwidth_meV": null, "mean_spins_with_what_they_induce_μB": {"Rh": 2.0}, "chief_couplings": [{"pair": "Rh–Rh", "distance_Å": 5.2, "neighbours": 6, "J_meV": 13.4}, {"pair": "Rh–Rh", "distance_Å": 5.84, "neighbours": 2, "J_meV": 0.5}, {"pair": "Rh–Rh", "distance_Å": 5.84, "neighbours": 4, "J_meV": 0.1}, {"pair": "Rh–Rh", "distance_Å": 9.01, "neighbours": 6, "J_meV": -0.7}]}, "ground_state": {"method": "r²SCAN", "program": "dft", "energy_above_hull_meV_per_atom": 102, "magnetic_order": "ferromagnetic", "kind_of_order_is_decided_in_this_method": false}, "notes_on_the_results": {"notes": ["An oxide or a halide without a gap is often a false metal, whose couplings can be far from the real crystal's.", "In this calculation it is a metal. The moment on O (0.18 μB) counts as induced, and not as a spin. Induced moments are by Hirshfeld's partitioning.", "All of one atom's couplings add up to: Rh +74.4 meV. The model fades them out between 12 and 24 Å, and each sum is of the faded ones, though the chief couplings are given whole.", "Cooled in UppASD, the model ends in another collinear order, 0.16 meV per spin below this order. That gain is 0.4% of the cooled state's energy. In that state the Rh–Rh pairs at 5.84 Å that are parallel in this order have a mean cosine of −1.00, and the Rh–Rh pairs at 9.39 Å that are parallel in this order have a mean cosine of −1.00.", "In a classical Monte Carlo (UppASD) the cooled state orders at 133 K, against 289 K in mean field. Since that state isn't the collinear order that was calculated, only the mean-field figure, which is nearly the same for both, is given as a value. In one direction its order has next to no stiffness, since its layers or chains are hardly coupled or since couplings cancel, and a lone layer or chain of such spins never quite orders. So the Monte Carlo's figure is only an estimate: the temperature at which the order spreads across the finite sample that was simulated, or across one of its layers. Whether and where the real crystal orders would depend on its anisotropy and on quantum fluctuations, which are left out.", "The response is on a k-mesh of 500 points, with a smearing of 0.1 eV.", "A metal's distant couplings converge slowly. In our test on 142 metals of up to 16 atoms, by the force theorem, a k-mesh 1.5 times as fine, with the couplings faded out by 36 Å, changed the mean-field temperature by a median 1%. It changed those stiffnesses and magnon speeds that we would give as values by a median 3%, and one in ten by over 14%, and it reversed the order's stability against small turns in 9 of the metals.", "The remaining notes are on the crystal's structure and ground state.", "The magnetic order is undecided, since the lowest states are too close to rank with confidence.", "A distortion to a lower symmetry strains the crystal by up to 0.5% and shifts atoms by up to 0.02 Å, which is averaged out in the structure that is given."]}, "run_times": {"this_property": ["r²SCAN single point (18 atoms, 75 k-points, spin-polarised, light settings): 8 s on 16 vCPUs (AMD EPYC).", "r²SCAN single point with exchange couplings (18 atoms, 500 k-points, spin-polarised): 4.2 min on 16 vCPUs (Intel Xeon).", "UppASD, classical Heisenberg Monte Carlo temperature scan with the model's ground state (2 spins and 482 couplings per cell, supercells of some thousands of spins): 4.9 min on 2 vCPUs (AMD EPYC).", "Together these used 79 vCPU-minutes."]}}